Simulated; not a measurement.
{"material": "amorphous SiO₂/largely crystalline HfO₂ with an oxide layer of Po", "family": "dipole layers between amorphous silica and largely crystalline hafnia", "design": {"dopant": "Po", "codopant": null, "share": 50}, "added_cations_1e14_per_cm2": {"Po": 7.26}, "method": "Learned potentials made this structure. NEP89 quenched the two films, and PET-MAD relaxed them, and then, with every mass set to 25 u, melted the middle of the stack at 5000 K, held it at 3200 K for 4.5 ps, cooled it to 1400 K in 9 ps and then to 100 K, and relaxed it. r²SCAN at 500 eV (PAW, Γ point, dipole correction) then relaxed it for up to 12 steps, towards 0.12 eV/Å. Atoms tagged 0 stayed where the potentials put them, and those tagged 2 moved as one body. The undoped stacks' and crystalline oxides' values were calculated beforehand in the DFT code, with the same PAW files. A threshold shift is the vacuum step of a blank, which is the same stack with a layer of HfO₂, less this stack's.", "check_against_measurements": "This method missed its check: for six elements, differences between mean shifts were 0.32 V off, where 0.25 was allowed and predicting no change gives 0.44. That supports a large change's direction, and not its size. The other quantities are unchecked. No measured shift was compared for Po.", "limits": "There is no silicon channel, gate metal or fixed charge, and the layer was put at the interface by hand. The potentials have no explicit long-range electrostatics. PET-MAD's energies favour large dipoles more than r²SCAN's do, so it probably exaggerates differences between layers. The slab's free faces can set its gap. The melt's height is fixed by an assumed volume for each oxide, which the added thickness mostly repeats.", "note": "This is one small glass. Its step scatters from glass to glass by 0.6 to 1.2 V, depending on the layer, so only the mean of many is a prediction. A state's shares are as the DFT code divides it among the atoms, and another division would give other shares.", "zero_of_the_shifts": "The blank only adds HfO₂ to HfO₂, which should shift nothing, yet its vacuum step lies 0.26 ± 0.05 V from that of the stack with no layer, for an unknown cause. So the zero of these shifts is unsure by about that much, and those from the blank were mostly more negative than the measured ones.", "threshold_shift_of_all_cells_V": {"mean": -0.785, "standard_error": 0.059, "cells": 126, "mean_from_the_stack_with_no_layer": -0.517}, "r2SCAN": {"vacuum_step_hafnia_less_silica_eV": -0.939, "slab_gap_eV": 2.731, "highest_filled_state_shares": {"O": 0.94, "Si": 0.0, "Hf": 0.04, "Po": 0.02}, "lowest_empty_state_shares": {"O": 0.47, "Si": 0.04, "Hf": 0.01, "Po": 0.48}, "threshold_shift_V": -0.476, "largest_force_left_eV_per_angstrom": 0.241, "dopants": {"Po": {"effective_coordination_number": 3.57, "oxygen_bond_angstrom": 2.073, "share_of_its_oxygens_on_Si": 0.19, "share_of_its_oxygens_on_Hf": 0.65}}, "Si_O_Si_bridges": 45, "oxygens_on_one_Si": 7, "O_O_bonds": 0}, "structure_from_the_learned_potentials": {"cell_angstrom": [10.5, 10.5, 30.0], "elements": "O O O O O Si Si O Si Si Si O Si Si O O O Si O Si Si O O Si Si Si O O O O O Si O O O O O O O O Si O O O Si O O O O O O O O Si O O O Si Si O Si Si Si O Si O Si O O O O O Hf O O O Hf O Hf O O O O O O O Hf O O O Hf Hf O O O O Hf O O O O O O Hf Hf O Hf O Hf O O Hf O O Hf Hf O O Hf O Hf O Hf O Hf O Hf O O Hf O Hf O O Hf O O O O O O O Hf Hf O O Po O O Po Po O O O O Po O O O Po Po Po Po O O O O O", "tags": "101011000000111100101101001100010011001110100001010111001011010010110110211222221212112212212221212111111112222111222112211211122212121221211211111111111111111111111111", "positions_angstrom": [[10.268, 8.013, 11.606], [6.463, 9.793, 5.457], [8.203, 5.746, 12.472], [7.145, 3.904, 5.838], [7.297, 3.376, 11.662], [9.22, 0.802, 9.156], [5.062, 9.721, 6.295], [4.737, 3.018, 6.381], [2.286, 0.317, 6.374], [1.471, 7.931, 7.643], [6.609, 5.971, 8.73], [3.157, 4.156, 8.111], [2.789, 6.58, 11.699], [7.754, 7.133, 13.168], [1.043, 8.131, 9.208], [4.205, 6.169, 12.398], [5.326, 6.929, 8.355], [5.747, 4.28, 6.572], [3.036, 8.087, 11.113], [3.699, 2.698, 7.57], [0.28, 8.948, 10.393], [5.002, 2.265, 11.444], [3.79, 0.089, 5.738], [4.745, 6.414, 13.924], [8.681, 3.822, 6.405], [6.807, 9.943, 8.724], [9.565, 9.904, 9.885], [3.621, 0.299, 10.501], [4.597, 8.189, 6.185], [6.177, 4.528, 8.123], [0.676, 4.201, 8.749], [3.939, 1.869, 10.294], [8.748, 3.639, 8.025], [8.982, 10.395, 5.518], [6.38, 9.946, 14.824], [6.813, 5.72, 10.307], [1.889, 9.407, 7.086], [8.011, 6.479, 8.009], [9.774, 2.129, 9.928], [7.598, 0.852, 9.024], [2.196, 4.249, 9.456], [4.516, 2.015, 8.789], [7.145, 0.649, 11.842], [9.978, 0.842, 7.734], [9.97, 1.032, 6.118], [5.452, 10.163, 7.834], [8.366, 7.775, 5.695], [2.609, 2.886, 10.341], [2.732, 6.909, 7.391], [1.339, 10.027, 10.983], [0.962, 0.732, 5.51], [8.747, 9.262, 16.839], [4.092, 7.735, 14.616], [2.899, 9.682, 11.434], [9.45, 2.54, 5.758], [2.49, 1.681, 7.248], [6.368, 6.738, 13.934], [7.912, 9.303, 6.036], [6.566, 9.61, 11.682], [6.492, 9.211, 10.101], [9.066, 6.73, 6.749], [7.84, 4.825, 11.209], [4.341, 6.862, 7.046], [4.889, 5.607, 6.141], [6.438, 2.1, 12.181], [9.337, 5.275, 6.068], [9.751, 3.633, 9.282], [7.543, 8.477, 12.311], [0.046, 7.358, 7.08], [2.419, 5.529, 10.468], [9.221, 4.635, 10.41], [7.828, 9.237, 7.669], [9.555, 9.453, 23.003], [5.28, 5.853, 17.173], [0.887, 3.44, 16.043], [0.167, 0.703, 22.724], [6.886, 7.703, 24.094], [5.735, 2.453, 24.534], [4.295, 2.451, 23.014], [2.927, 9.445, 24.476], [9.652, 7.605, 18.787], [0.482, 5.954, 24.539], [2.518, 2.5, 13.864], [5.735, 5.956, 24.534], [8.459, 3.239, 15.611], [3.952, 2.504, 20.842], [6.887, 4.204, 24.099], [2.925, 5.948, 24.487], [6.464, 1.095, 19.465], [0.168, 4.201, 22.727], [9.552, 2.453, 23.006], [2.741, 7.778, 20.3], [2.89, 0.702, 22.528], [5.415, 4.201, 22.718], [2.926, 2.444, 24.492], [6.487, 3.899, 19.271], [9.553, 5.953, 23.002], [1.382, 2.24, 20.196], [0.483, 2.45, 24.543], [6.938, 6.062, 20.661], [6.922, 9.298, 20.358], [10.212, 3.152, 13.193], [4.423, 7.771, 19.167], [5.482, 5.93, 19.256], [4.447, 9.64, 14.289], [9.334, 9.389, 20.939], [0.292, 5.897, 19.264], [5.416, 7.699, 22.708], [4.298, 5.949, 23.013], [2.892, 7.689, 22.528], [8.174, 2.457, 24.471], [8.197, 7.714, 20.333], [9.306, 4.56, 18.799], [4.131, 5.818, 20.858], [1.635, 7.698, 24.113], [1.633, 4.198, 24.119], [8.143, 4.203, 22.514], [1.494, 4.342, 18.75], [2.335, 1.746, 15.797], [8.142, 0.707, 22.514], [6.884, 0.704, 24.097], [8.944, 2.472, 20.82], [2.706, 0.686, 20.398], [8.174, 9.454, 24.464], [2.777, 4.198, 20.387], [1.653, 7.307, 18.485], [8.232, 0.548, 20.364], [2.89, 4.191, 22.535], [0.484, 9.451, 24.541], [4.3, 9.45, 23.005], [1.708, 9.5, 19.989], [1.635, 0.699, 24.115], [3.996, 0.762, 18.822], [0.171, 7.704, 22.719], [8.108, 4.323, 20.358], [5.735, 9.453, 24.527], [8.175, 5.957, 24.466], [4.063, 9.556, 20.927], [8.145, 7.701, 22.512], [0.67, 0.745, 14.706], [9.449, 5.998, 20.887], [5.413, 0.703, 22.712], [5.252, 2.447, 18.482], [5.327, 9.71, 19.247], [4.085, 4.312, 18.8], [1.67, 6.604, 12.945], [7.366, 1.289, 15.349], [9.531, 0.64, 18.85], [1.455, 1.138, 17.538], [3.503, 5.036, 16.661], [0.158, 2.389, 18.492], [3.554, 0.253, 15.6], [1.643, 6.005, 20.73], [5.854, 9.422, 17.354], [0.673, 7.843, 15.869], [0.443, 8.162, 13.693], [6.216, 1.969, 16.806], [3.764, 2.993, 16.676], [6.284, 2.154, 13.807], [0.313, 8.888, 17.633], [1.05, 1.566, 12.924], [9.974, 4.252, 14.878], [7.122, 8.084, 16.626], [9.02, 7.412, 14.187], [5.108, 9.533, 12.333], [7.088, 7.255, 18.531], [4.331, 5.086, 14.744], [2.754, 10.031, 13.023]]}, "structure_after_r2SCAN": {"cell_angstrom": [10.5, 10.5, 30.0], "elements": "O O O O O Si Si O Si Si Si O Si Si O O O Si O Si Si O O Si Si Si O O O O O Si O O O O O O O O Si O O O Si O O O O O O O O Si O O O Si Si O Si Si Si O Si O Si O O O O O Hf O O O Hf O Hf O O O O O O O Hf O O O Hf Hf O O O O Hf O O O O O O Hf Hf O Hf O Hf O O Hf O O Hf Hf O O Hf O Hf O Hf O Hf O Hf O O Hf O Hf O O Hf O O O O O O O Hf Hf O O Po O O Po Po O O O O Po O O O Po Po Po Po O O O O O", "tags": "101011000000111100101101001100010011001110100001010111001011010010110110211222221212112212212221212111111112222111222112211211122212121221211211111111111111111111111111", "positions_angstrom": [[10.126, 7.909, 11.487], [6.463, 9.793, 5.457], [8.144, 5.645, 12.47], [7.145, 3.904, 5.838], [7.273, 3.299, 11.518], [9.234, 0.806, 9.159], [5.062, 9.721, 6.295], [4.737, 3.018, 6.381], [2.286, 0.317, 6.374], [1.471, 7.931, 7.643], [6.609, 5.971, 8.73], [3.157, 4.156, 8.111], [2.796, 6.58, 11.646], [7.708, 7.065, 13.106], [1.064, 8.134, 9.2], [4.215, 6.175, 12.336], [5.326, 6.929, 8.355], [5.747, 4.28, 6.572], [3.061, 8.06, 11.046], [3.699, 2.698, 7.57], [0.272, 8.901, 10.384], [4.935, 2.242, 11.474], [3.79, 0.089, 5.738], [4.742, 6.39, 13.868], [8.681, 3.822, 6.405], [6.807, 9.943, 8.724], [9.614, 9.927, 9.89], [3.477, 0.34, 10.488], [4.597, 8.189, 6.185], [6.177, 4.528, 8.123], [0.676, 4.201, 8.749], [3.9, 1.88, 10.285], [8.748, 3.639, 8.025], [8.982, 10.395, 5.518], [6.263, 10.012, 14.585], [6.807, 5.72, 10.303], [1.889, 9.407, 7.086], [8.011, 6.479, 8.009], [9.79, 2.134, 9.925], [7.608, 0.838, 9.052], [2.187, 4.25, 9.44], [4.516, 2.015, 8.789], [6.992, 0.586, 11.848], [9.978, 0.842, 7.734], [9.97, 1.032, 6.118], [5.452, 10.163, 7.834], [8.366, 7.775, 5.695], [2.585, 2.899, 10.329], [2.732, 6.909, 7.391], [1.326, 9.854, 11.161], [0.962, 0.732, 5.51], [8.923, 9.408, 16.302], [4.091, 7.718, 14.566], [3.013, 9.636, 11.488], [9.45, 2.54, 5.758], [2.49, 1.681, 7.248], [6.363, 6.665, 13.936], [7.912, 9.303, 6.036], [6.416, 9.563, 11.654], [6.435, 9.189, 10.073], [9.066, 6.73, 6.749], [7.817, 4.772, 11.163], [4.341, 6.862, 7.046], [4.889, 5.607, 6.141], [6.4, 2.089, 12.169], [9.337, 5.275, 6.068], [9.755, 3.632, 9.275], [7.355, 8.405, 12.288], [0.046, 7.358, 7.08], [2.403, 5.528, 10.439], [9.218, 4.639, 10.393], [7.828, 9.237, 7.669], [9.604, 9.834, 22.686], [5.235, 6.168, 16.904], [1.012, 3.604, 15.889], [0.217, 1.085, 22.407], [6.935, 8.084, 23.777], [5.784, 2.834, 24.216], [4.344, 2.833, 22.697], [2.976, 9.826, 24.159], [9.718, 7.986, 18.452], [0.532, 6.335, 24.222], [2.674, 2.412, 13.832], [5.784, 6.338, 24.216], [8.739, 2.965, 15.692], [4.025, 2.88, 20.453], [6.936, 4.585, 23.782], [2.975, 6.329, 24.17], [6.423, 1.46, 19.302], [0.217, 4.583, 22.41], [9.601, 2.835, 22.689], [2.812, 8.123, 20.006], [2.939, 1.083, 22.211], [5.464, 4.583, 22.401], [2.976, 2.825, 24.175], [6.496, 4.292, 19.013], [9.603, 6.335, 22.685], [1.397, 2.628, 20.033], [0.532, 2.832, 24.226], [6.975, 6.443, 20.381], [6.949, 9.633, 20.064], [10.306, 3.129, 13.142], [4.479, 8.17, 18.801], [5.519, 6.302, 18.972], [4.327, 9.648, 14.308], [9.37, 9.771, 20.613], [0.327, 6.26, 18.951], [5.466, 8.081, 22.391], [4.347, 6.331, 22.696], [2.942, 8.071, 22.211], [8.223, 2.838, 24.154], [8.256, 8.09, 20.037], [9.317, 4.94, 18.463], [4.147, 6.256, 20.55], [1.684, 8.08, 23.796], [1.682, 4.58, 23.802], [8.192, 4.584, 22.197], [1.497, 4.682, 18.48], [2.425, 1.846, 15.839], [8.192, 1.089, 22.197], [6.933, 1.085, 23.78], [9.03, 2.851, 20.451], [2.676, 1.002, 20.073], [8.223, 9.835, 24.147], [2.747, 4.56, 20.119], [1.733, 7.638, 18.157], [8.217, 0.898, 20.077], [2.94, 4.572, 22.218], [0.533, 9.832, 24.224], [4.349, 9.831, 22.688], [1.71, 9.809, 19.735], [1.684, 1.081, 23.798], [3.998, 1.058, 18.531], [0.22, 8.085, 22.402], [8.136, 4.717, 20.05], [5.784, 9.834, 24.21], [8.224, 6.338, 24.149], [4.094, 9.916, 20.61], [8.194, 8.082, 22.195], [0.721, 0.794, 14.776], [9.492, 6.367, 20.562], [5.462, 1.085, 22.395], [5.172, 2.823, 18.4], [5.367, 10.076, 18.949], [4.073, 4.731, 18.581], [1.657, 6.658, 12.878], [7.255, 1.334, 15.435], [9.373, 1.012, 18.464], [1.47, 1.394, 17.577], [3.457, 5.276, 16.513], [0.091, 2.702, 18.347], [3.492, 0.198, 15.711], [1.655, 6.38, 20.436], [6.3, 9.935, 17.152], [0.76, 7.842, 15.599], [0.383, 8.189, 13.507], [6.106, 2.298, 16.672], [3.704, 3.226, 16.66], [6.408, 2.27, 13.781], [0.406, 9.114, 17.226], [1.152, 1.518, 12.972], [9.966, 4.2, 14.807], [7.202, 8.355, 16.338], [9.003, 7.393, 14.063], [4.881, 9.5, 12.198], [7.171, 7.555, 18.223], [4.266, 5.06, 14.634], [2.703, 10.017, 13.076]]}, "run_times": ["melt and quench of 2 cells with the learned potential PET-MAD, 64 runs (168 atoms): 2,073 to 5,626 s each on 4 vCPUs (AMD EPYC, Intel Xeon).", "r²SCAN relaxation, 128 runs (168 atoms): 518 to 2,267 s each on 16 vCPUs (AMD EPYC, Intel Xeon).", "HSE06 single point, 4 runs (168 atoms): 678 to 897 s each on 16 vCPUs (AMD EPYC)."]}